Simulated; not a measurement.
{"formula": "Sc2Ag2C", "space_group": "R-3m", "property": "relaxed structure and formation energy", "method": {"name": "r²SCAN", "program": "dft", "known_error": "On alloys and other crystals with few anions or none in our tests, it missed measured formation enthalpies by 0.05 eV per atom and volumes by 1.5% on average. Its competing phases and elements may have used any of our builds. Put on one zero, their energies agreed within 0.13 meV per atom in nine of ten, but about one magnetic run in fifty ended in another state."}, "notes": ["A learned potential took the relaxation's first steps, and DFT finished it. No distortion of lower symmetry was looked for, except any that an order of spins or orbitals brings, so the crystal may be unstable against one.", "The hull is built from a list of measured and predicted phases of these elements, in the same method. Most of those were relaxed by a learned potential and then loosely by DFT, which in a few left the potential's cell as it was.", "In our tests the cohesive energies of 22 transition metals missed by 0.4 eV per atom on average, and a compound carries its elements' errors in proportion.", "The states at the Fermi level are averaged over about 0.1 eV.", "The formation energy is relative to hcp Sc (ferromagnetic in r²SCAN, unlike the real metal; the moments lower that metal by about 40 meV per Sc atom), fcc Ag and graphite.", "Our list of phases has no other structure of this formula, so none was compared."], "structure": {"cell": {"a": 3.293, "c": 27.624}, "sites": [["Sc", "6c", 0, 0, 0.3779], ["Ag", "6c", 0, 0, 0.1285], ["C", "3a", 0, 0, 0]], "relaxed_in": "r²SCAN", "before_relaxation": {"source": "a calculated one from the Alexandria database", "space_group": "R-3m", "cell": {"a": 3.302, "c": 28.049}, "sites": [["Sc", "6c", 0, 0, 0.3773], ["Ag", "6c", 0, 0, 0.1278], ["C", "3a", 0, 0, 0]]}}, "values": {"formation_energy_eV_per_atom": -0.353, "energy_above_hull_meV_per_atom": 67, "cohesive_energy_eV_per_atom": 4.63, "band_gap_eV": 0.0, "states_at_fermi_level_per_eV_per_atom": 0.4, "unenhanced_sommerfeld_coefficient_mJ_per_K2_per_mol_of_atoms": 0.95, "density_g_per_cm3": 6.1, "volume_Å3_per_atom": 17.29, "magnetic_order": "none", "dimensions_of_bonding": 3, "is_polar": false, "nearest_neighbours_Å": {"Sc–C": 2.27, "Ag–Ag": 2.84}, "neighbours": {"Sc": "3 C at 2.27 Å, 3 Ag at 3.00 Å and 9 Sc (3 at 3.11 and 6 at 3.29 Å)", "Ag": "9 Ag (3 at 2.84 and 6 at 3.29 Å) and 3 Sc at 3.00 Å", "C": "6 Sc at 2.27 Å [CSc₆ octahedron, angles 87 to 93°]"}, "lowest_mixture_of_other_formulas": [{"formula": "Sc4C3", "space_group": "I-43d", "share_of_atoms": 0.467, "formation_energy_eV_per_atom": -0.641, "structure_is_from": "the Materials Project"}, {"formula": "ScAg4", "space_group": "I4/m", "share_of_atoms": 0.333, "formation_energy_eV_per_atom": -0.187, "structure_is_from": "the Materials Project"}, {"formula": "ScAg2", "space_group": "I4/mmm", "share_of_atoms": 0.2, "formation_energy_eV_per_atom": -0.292, "structure_is_from": "the Materials Project"}], "energy_above_that_mixture_meV_per_atom": 67}, "notes_on_the_results": {"notes": ["Through its 3 C, Sc shares edges with 3 Sc, and corners with 9 Sc (Sc–C–Sc 93 to 180°). That count leaves out Ag.", "No lower state came from starting with parallel spins."]}, "run_times": {"relaxation_and_ground_state": ["The learned potential PET-MAD, first guess at the structure, which DFT may not use (5 atoms): 14 s on 4 vCPUs (AMD EPYC).", "r²SCAN single point, 5 runs (5 atoms): from 9 s (432 k-points, light settings) to 12 s (1,323 k-points) on 4 vCPUs (Intel Xeon), summing to 55 s.", "r²SCAN relaxation (5 atoms, 432 k-points, 7 steps): 16 s on 4 vCPUs (Intel Xeon).", "r²SCAN single point with band energies (5 atoms, 675 k-points, bands at 276 k-points): 10 s on 4 vCPUs (AMD EPYC).", "Together these used 6.3 vCPU-minutes."]}}